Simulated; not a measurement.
{"formula": "Hf5Ru4Ir", "space_group": "P4/mmm", "property": "Bader charges", "method": {"name": "r²SCAN, with Bader's analysis of the density", "program": "our DFT code", "known_error": "In our tests on over 100 crystals, our DFT code's and VASP's mean charges of an element differed by 0.01 e in the median, and by about 0.3 e at most, in perchlorates, where our DFT code's match a calculation with all the electrons."}, "notes": ["Sites are numbered by element in the order of the structure's list, and are given only where an element's atoms differ by 0.05 e or more.", "A Bader charge is not an oxidation state: in a salt it's usually smaller, and in an alloy it also counts how the atoms share the space.", "Our own script averages the atoms' charges, and gives any maximum of the density on a bond between two like atoms of a non-metal or metalloid to those atoms.", "Electrons between the atoms, as in an electride, count as an atom's unless the density has a maximum there.", "The values leave out spin–orbit coupling."], "structure": {"cell": {"a": 3.247, "c": 16.076}, "sites": [["Hf", "1a", 0, 0, 0], ["Hf", "2g", 0, 0, 0.1997], ["Hf", "2g", 0, 0, 0.3994], ["Ru", "2h", 0.5, 0.5, 0.1003], ["Ru", "2h", 0.5, 0.5, 0.3008], ["Ir", "1d", 0.5, 0.5, 0.5]], "relaxed_in": "r²SCAN", "starting_structure": "a calculated one from the Alexandria database"}, "values": {"mean_charges_e": {"Hf": 1.61, "Ru": -1.56, "Ir": -1.84}, "charges_of_unlike_sites_e": {"Hf1": 1.58, "Hf2": 1.58, "Hf3": 1.67}, "mean_basin_volumes_Å3": {"Hf": 12.7, "Ru": 20.9, "Ir": 22.3}}, "ground_state": {"method": "r²SCAN", "program": "our DFT code", "energy_above_hull_meV_per_atom": 22, "magnetic_order": "none"}, "run_times": {"this_property": ["Our DFT code, r²SCAN single point with Bader charges (10 atoms, 484 k-points): 23 s on 4 vCPUs (AMD EPYC)."]}}